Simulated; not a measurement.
{"formula": "K4(O2)6Cl", "space_group": "Im-3", "property": "electric field gradients and quadrupole couplings", "method": {"name": "r²SCAN", "program": "dft", "known_error": "In our tests on 74 crystals, none a known magnet or with a U, 83 quadrupole couplings lay typically 10% from the measured ones, but small ones can be far off, and in four salts with nearly degenerate d orbitals Fe's Mössbauer splittings were mostly 1.6 to 3 times too large."}, "notes": ["The gradients are for atoms at rest. Vzz is the tensor's principal value of largest size. A coupling is the size of eQVzz/h, for the isotope's tabulated quadrupole moment Q (Stone, IAEA, INDC(NDS)-0833, 2021).", "The gradients are those of the magnetic state, whose order, uneven filling of the orbitals or slight distortion can give a site a gradient or an asymmetry that the structure's symmetry forbids. Where it makes a site's atoms differ, the largest is given. An NQR line leaves out the hyperfine field of that order, which would split it.", "The remaining notes are on the crystal's structure and ground state.", "r²SCAN can choose the wrong magnetic order, or give one to a crystal that really has none."], "caution": "The crystal's structure or ground state is in some doubt; see the notes after the results.", "values": {"sites": {"K": {"Vzz_1e21_V_per_m2": 1.51, "asymmetry": 0.02, "Vzz_axis": "along ⟨111⟩", "isotope": "39K", "quadrupole_coupling_size_MHz": 2.2, "highest_NQR_line_MHz": 1.1}, "Cl": {"Vzz_1e21_V_per_m2": -0.009, "asymmetry": 0.07, "isotope": "35Cl", "quadrupole_coupling_size_MHz": 0.018, "highest_NQR_line_MHz": 0.009}, "O": {"Vzz_1e21_V_per_m2": 18.4, "asymmetry": 0.8, "isotope": "17O", "quadrupole_coupling_size_MHz": 11.4, "highest_NQR_line_MHz": 3.11}}}, "structure": {"cell": {"a": 8.357}, "sites": [["K", "8c", 0.25, 0.25, 0.25], ["Cl", "2a", 0, 0, 0], ["O", "24g", 0, 0.1216, 0.4246]], "relaxed_in": "r²SCAN", "starting_structure": "a calculated one from the Alexandria database"}, "ground_state": {"method": "r²SCAN", "program": "dft", "energy_above_hull_meV_per_atom": 51, "magnetic_order": "ferrimagnetic", "kind_of_order_is_decided_in_this_method": false}, "notes_on_the_results": {"notes": ["Among the atoms of K, Vzz lies along 4 different directions.", "The remaining notes are on the crystal's structure and ground state.", "The magnetic order is undecided, since the lowest states are too close to rank with confidence.", "The gap depends on the order: in r²SCAN and on the same k-points, another state, with opposed spins and no net moment, has a gap that is 0.31 eV wider.", "Where a spin is spread over several atoms, as here, the gap in r²SCAN was typically about half of HSE06's in our tests."]}, "run_times": {"this_property": ["r²SCAN single point with electric field gradients (17 atoms, 6×6×6 k-mesh, spin-polarised): 21 s on 16 vCPUs (Intel Xeon)."]}}